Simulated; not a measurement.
{"material": "amorphous SiO₂/largely crystalline HfO₂ with an oxide layer of 75% Al and 25% Zr", "family": "dipole layers between amorphous silica and largely crystalline hafnia", "design": {"dopant": "Al", "codopant": "Zr", "share": 25}, "added_cations_1e14_per_cm2": {"Al": 5.44, "Zr": 1.81}, "method": "Learned potentials made this structure. NEP89 quenched the two films, and PET-MAD relaxed them, and then, with every mass set to 25 u, melted the middle of the stack at 5000 K, held it at 3200 K for 4.5 ps, cooled it to 1400 K in 9 ps and then to 100 K, and relaxed it. r²SCAN at 500 eV (PAW, Γ point, dipole correction) then relaxed it for up to 12 steps, towards 0.12 eV/Å. Atoms tagged 0 stayed where the potentials put them, and those tagged 2 moved as one body. The undoped stacks' and crystalline oxides' values were calculated beforehand in the DFT code, with the same PAW files. A threshold shift is the vacuum step of a blank, which is the same stack with a layer of HfO₂, less this stack's.", "check_against_measurements": "This method missed its check: for six elements, differences between mean shifts were 0.32 V off, where 0.25 was allowed and predicting no change gives 0.44. That supports a large change's direction, and not its size. The other quantities are unchecked. Measured with Al alone, in other stacks: +40 mV for each 10¹⁴/cm² (Suarez-Segovia et al., IEEE Electron Device Letters), and +0.12 V for 0.56 nm of its oxide (Zheng et al., IEEE Transactions on Electron Devices, 2022). No measured shift was compared for Zr.", "limits": "There is no silicon channel, gate metal or fixed charge, and the layer was put at the interface by hand. The potentials have no explicit long-range electrostatics. PET-MAD's energies favour large dipoles more than r²SCAN's do, so it probably exaggerates differences between layers. The slab's free faces can set its gap. The melt's height is fixed by an assumed volume for each oxide, which the added thickness mostly repeats.", "note": "This is one small glass. Its step scatters from glass to glass by 0.6 to 1.2 V, depending on the layer, so only the mean of many is a prediction. A state's shares are as the DFT code divides it among the atoms, and another division would give other shares.", "zero_of_the_shifts": "The blank only adds HfO₂ to HfO₂, which should shift nothing, yet its vacuum step lies 0.26 ± 0.05 V from that of the stack with no layer, for an unknown cause. So the zero of these shifts is unsure by about that much, and those from the blank were mostly more negative than the measured ones.", "threshold_shift_of_all_cells_V": {"mean": 0.137, "standard_error": 0.077, "cells": 126, "mean_from_the_stack_with_no_layer": 0.397}, "r2SCAN": {"vacuum_step_hafnia_less_silica_eV": -1.752, "slab_gap_eV": 4.368, "highest_filled_state_shares": {"O": 0.95, "Si": 0.0, "Hf": 0.03, "Al": 0.01, "Zr": 0.0}, "lowest_empty_state_shares": {"O": 0.4, "Si": 0.0, "Hf": 0.6, "Al": 0.0, "Zr": 0.0}, "threshold_shift_V": 0.134, "largest_force_left_eV_per_angstrom": 0.071, "dopants": {"Al": {"effective_coordination_number": 4.17, "oxygen_bond_angstrom": 1.79, "share_of_its_oxygens_on_Si": 0.43, "share_of_its_oxygens_on_Hf": 0.57}, "Zr": {"effective_coordination_number": 5.23, "oxygen_bond_angstrom": 2.083, "share_of_its_oxygens_on_Si": 0.36, "share_of_its_oxygens_on_Hf": 0.55}}, "Si_O_Si_bridges": 41, "oxygens_on_one_Si": 14, "O_O_bonds": 0}, "structure_from_the_learned_potentials": {"cell_angstrom": [10.5, 10.5, 29.0], "elements": "O O O O O O Si Si O Si Si O Si Si O O O Si O O O O O Si O Si O O O O O O Si O O Si Si Si O Si O O O O Si O O O Si O O Si Si Si O Si O O O Si O Si O O O Si O O O Si O O O Hf O Hf O O Hf O O O O O Hf Hf O O O O O O Hf O Hf O O O O Hf O O O O O O Hf Hf Hf Hf O O Hf O O O Hf Hf O O O Hf O O O Hf Hf Hf O Hf O O O Hf Hf O O Hf O O O O O Hf Al O Al Al Al O O O O O Al Zr O O O Zr O Al O O O", "tags": "010010110101110000001111100001100101110110010101000011100010001111111111211221122212122212112112111122211112121122222122212122222121121112112111111111111111111111111", "positions_angstrom": [[6.141, 8.973, 7.499], [6.474, 6.254, 10.754], [9.391, 1.949, 9.258], [10.166, 5.298, 6.452], [1.075, 7.794, 10.023], [6.963, 2.756, 8.611], [8.343, 3.207, 9.362], [2.701, 10.401, 12.798], [1.742, 6.793, 5.68], [4.291, 8.716, 10.707], [8.683, 5.002, 7.059], [8.824, 0.39, 11.325], [9.092, 3.469, 12.242], [1.244, 6.776, 13.554], [5.403, 3.307, 6.653], [3.148, 7.397, 7.857], [1.824, 9.548, 8.182], [3.17, 6.574, 6.453], [3.683, 3.306, 8.631], [4.172, 9.455, 9.248], [3.125, 9.33, 11.675], [8.654, 2.207, 13.201], [5.638, 8.698, 11.548], [3.071, 3.876, 10.009], [2.471, 2.622, 10.794], [0.199, 6.823, 6.203], [8.494, 9.266, 6.775], [4.538, 7.1, 5.724], [6.724, 8.22, 5.203], [4.053, 0.846, 13.179], [6.79, 6.323, 13.536], [7.877, 6.436, 6.837], [0.592, 8.653, 8.769], [2.102, 6.363, 12.302], [10.077, 9.801, 9.252], [9.035, 0.41, 9.715], [9.298, 8.429, 13.367], [1.882, 8.848, 15.446], [7.638, 0.006, 9.013], [5.415, 0.259, 13.949], [0.348, 8.086, 13.09], [3.407, 5.007, 6.704], [8.854, 4.558, 8.632], [8.302, 8.202, 12.15], [5.357, 8.448, 6.142], [0.375, 9.136, 15.93], [4.016, 9.436, 6.484], [3.03, 8.978, 16.6], [8.147, 7.855, 5.993], [7.968, 3.675, 6.373], [6.979, 1.038, 6.665], [7.304, 10.127, 7.486], [1.555, 2.472, 12.104], [5.12, 5.779, 10.108], [5.409, 1.313, 15.223], [4.506, 4.257, 7.62], [0.11, 7.644, 7.605], [5.345, 5.358, 8.533], [1.897, 3.152, 18.675], [3.329, 9.028, 7.932], [9.567, 7.525, 5.225], [6.842, 2.643, 7.001], [8.137, 3.472, 10.938], [8.937, 7.312, 14.504], [9.079, 10.068, 13.863], [8.304, 0.674, 12.807], [4.349, 4.545, 10.818], [2.756, 3.076, 16.229], [2.024, 5.057, 9.758], [8.31, 5.879, 14.049], [3.956, 7.074, 10.374], [1.491, 0.849, 12.311], [10.385, 3.588, 23.795], [2.679, 9.551, 18.575], [8.849, 7.458, 18.673], [10.383, 10.278, 22.27], [5.134, 9.16, 21.982], [6.804, 5.318, 20.074], [5.031, 6.598, 19.647], [5.133, 6.438, 21.783], [5.134, 3.908, 21.973], [6.882, 3.588, 23.792], [6.93, 2.528, 20.169], [8.633, 9.163, 21.977], [5.237, 1.003, 19.544], [6.883, 5.026, 22.263], [10.386, 6.394, 23.735], [10.381, 1.144, 23.746], [8.277, 4.384, 18.016], [1.633, 9.158, 21.978], [0.055, 5.429, 20.099], [3.299, 5.226, 20.177], [1.633, 7.686, 23.366], [3.315, 0.24, 20.16], [3.88, 2.902, 14.486], [8.634, 3.913, 21.981], [4.471, 2.791, 19.043], [9.986, 2.656, 19.55], [0.235, 3.859, 16.574], [5.265, 8.792, 16.48], [5.141, 1.187, 21.786], [8.634, 6.44, 21.78], [3.38, 8.834, 23.797], [6.995, 10.265, 20.03], [4.713, 10.138, 18.092], [8.374, 2.115, 16.0], [6.319, 3.712, 18.616], [1.634, 2.439, 23.371], [7.717, 9.04, 18.453], [5.133, 7.687, 23.369], [5.335, 6.923, 16.07], [2.221, 5.638, 17.82], [10.386, 5.024, 22.263], [3.384, 6.391, 23.739], [1.638, 6.435, 21.781], [10.382, 8.835, 23.794], [3.383, 10.272, 22.268], [9.582, 0.194, 16.063], [6.883, 6.394, 23.738], [6.884, 8.836, 23.795], [8.635, 1.193, 21.786], [1.179, 1.663, 19.844], [1.635, 3.906, 21.977], [1.613, 0.744, 18.095], [3.385, 3.585, 23.794], [3.384, 5.024, 22.264], [8.633, 7.69, 23.365], [5.135, 2.44, 23.368], [3.386, 1.143, 23.738], [8.555, 1.361, 19.673], [1.63, 1.186, 21.788], [7.212, 9.406, 16.57], [3.473, 7.828, 19.61], [6.884, 10.278, 22.27], [8.73, 5.743, 19.481], [10.309, 0.18, 20.251], [4.866, 5.157, 18.271], [8.634, 2.44, 23.372], [6.066, 7.873, 18.541], [9.018, 0.128, 18.005], [6.888, 1.146, 23.746], [6.642, 1.616, 17.992], [3.679, 4.952, 15.009], [1.706, 6.616, 19.575], [8.975, 3.793, 16.426], [8.072, 4.965, 15.364], [6.755, 7.418, 12.007], [6.64, 1.998, 16.285], [2.112, 6.563, 10.586], [2.294, 3.104, 13.376], [6.73, 0.458, 13.048], [0.127, 3.169, 11.859], [2.102, 7.308, 14.904], [0.493, 1.381, 15.868], [1.364, 2.356, 17.055], [1.845, 5.057, 15.891], [5.206, 9.303, 14.533], [6.03, 3.644, 16.51], [1.135, 8.312, 18.862], [5.722, 5.215, 15.146], [2.296, 9.805, 14.221], [3.322, 4.193, 18.668], [8.951, 4.936, 12.903], [5.506, 3.692, 13.819], [0.591, 5.525, 14.354]]}, "structure_after_r2SCAN": {"cell_angstrom": [10.5, 10.5, 29.0], "elements": "O O O O O O Si Si O Si Si O Si Si O O O Si O O O O O Si O Si O O O O O O Si O O Si Si Si O Si O O O O Si O O O Si O O Si Si Si O Si O O O Si O Si O O O Si O O O Si O O O Hf O Hf O O Hf O O O O O Hf Hf O O O O O O Hf O Hf O O O O Hf O O O O O O Hf Hf Hf Hf O O Hf O O O Hf Hf O O O Hf O O O Hf Hf Hf O Hf O O O Hf Hf O O Hf O O O O O Hf Al O Al Al Al O O O O O Al Zr O O O Zr O Al O O O", "tags": "010010110101110000001111100001100101110110010101000011100010001111111111211221122212122212112112111122211112121122222122212122222121121112112111111111111111111111111", "positions_angstrom": [[6.141, 8.973, 7.499], [6.449, 6.25, 10.761], [9.391, 1.949, 9.258], [10.166, 5.298, 6.452], [1.076, 7.796, 10.022], [6.963, 2.756, 8.611], [8.342, 3.206, 9.361], [2.66, 10.408, 12.778], [1.742, 6.793, 5.68], [4.269, 8.715, 10.706], [8.683, 5.002, 7.059], [8.799, 0.386, 11.323], [9.062, 3.468, 12.239], [1.222, 6.797, 13.548], [5.403, 3.307, 6.653], [3.148, 7.397, 7.857], [1.824, 9.548, 8.182], [3.17, 6.574, 6.453], [3.683, 3.306, 8.631], [4.172, 9.455, 9.248], [3.095, 9.324, 11.67], [8.636, 2.206, 13.202], [5.613, 8.7, 11.549], [3.051, 3.876, 9.999], [2.434, 2.613, 10.757], [0.199, 6.823, 6.203], [8.494, 9.266, 6.775], [4.538, 7.1, 5.724], [6.724, 8.22, 5.203], [4.009, 0.856, 13.142], [6.755, 6.345, 13.534], [7.877, 6.436, 6.837], [0.592, 8.653, 8.769], [2.121, 6.404, 12.316], [10.077, 9.801, 9.252], [9.034, 0.41, 9.714], [9.261, 8.433, 13.368], [1.811, 8.886, 15.437], [7.638, 0.006, 9.013], [5.365, 0.297, 13.93], [0.308, 8.091, 13.077], [3.407, 5.007, 6.704], [8.854, 4.558, 8.632], [8.274, 8.194, 12.15], [5.357, 8.448, 6.142], [0.3, 9.17, 15.91], [4.016, 9.436, 6.484], [2.952, 9.026, 16.601], [8.147, 7.855, 5.993], [7.968, 3.675, 6.373], [6.979, 1.038, 6.665], [7.304, 10.127, 7.486], [1.52, 2.474, 12.069], [5.101, 5.776, 10.107], [5.349, 1.376, 15.183], [4.506, 4.257, 7.62], [0.11, 7.644, 7.605], [5.345, 5.358, 8.533], [1.831, 3.176, 18.672], [3.329, 9.028, 7.932], [9.567, 7.525, 5.225], [6.842, 2.643, 7.001], [8.109, 3.465, 10.935], [8.903, 7.315, 14.507], [9.021, 10.066, 13.86], [8.269, 0.679, 12.798], [4.324, 4.545, 10.813], [2.649, 3.069, 16.195], [2.004, 5.06, 9.769], [8.269, 5.885, 14.046], [3.939, 7.072, 10.37], [1.449, 0.854, 12.285], [10.295, 3.654, 23.817], [2.598, 9.581, 18.578], [8.723, 7.486, 18.718], [10.293, 10.344, 22.292], [5.044, 9.226, 22.005], [6.708, 5.37, 20.09], [4.944, 6.647, 19.663], [5.043, 6.504, 21.806], [5.044, 3.974, 21.996], [6.792, 3.655, 23.815], [6.85, 2.575, 20.159], [8.543, 9.23, 21.999], [5.147, 1.056, 19.55], [6.794, 5.093, 22.286], [10.296, 6.46, 23.757], [10.291, 1.211, 23.769], [8.191, 4.417, 18.021], [1.543, 9.224, 22.0], [-0.037, 5.492, 20.122], [3.216, 5.277, 20.197], [1.543, 7.752, 23.389], [3.2, 0.304, 20.17], [3.818, 2.941, 14.481], [8.544, 3.979, 22.003], [4.38, 2.855, 19.078], [9.922, 2.691, 19.542], [0.149, 3.89, 16.586], [5.191, 8.83, 16.489], [5.051, 1.253, 21.808], [8.544, 6.507, 21.803], [3.291, 8.9, 23.819], [6.909, 10.313, 20.052], [4.626, 10.188, 18.107], [8.28, 2.147, 16.019], [6.217, 3.763, 18.614], [1.544, 2.505, 23.394], [7.616, 9.084, 18.479], [5.043, 7.754, 23.392], [5.276, 6.973, 16.049], [2.137, 5.662, 17.842], [10.296, 5.091, 22.286], [3.294, 6.458, 23.761], [1.548, 6.502, 21.803], [10.292, 8.902, 23.816], [3.294, 10.339, 22.291], [9.483, 0.205, 16.087], [6.793, 6.461, 23.76], [6.794, 8.903, 23.818], [8.545, 1.259, 21.808], [1.124, 1.69, 19.852], [1.546, 3.972, 21.999], [1.521, 0.766, 18.097], [3.295, 3.652, 23.816], [3.295, 5.09, 22.286], [8.543, 7.757, 23.388], [5.045, 2.507, 23.39], [3.296, 1.21, 23.76], [8.491, 1.408, 19.695], [1.54, 1.252, 21.811], [7.138, 9.445, 16.587], [3.38, 7.872, 19.629], [6.794, 10.345, 22.293], [8.638, 5.763, 19.496], [10.236, 0.231, 20.27], [4.774, 5.219, 18.279], [8.544, 2.506, 23.394], [5.955, 7.932, 18.546], [8.924, 0.156, 18.032], [6.798, 1.212, 23.768], [6.513, 1.66, 17.99], [3.62, 4.969, 15.065], [1.617, 6.662, 19.588], [8.893, 3.815, 16.441], [8.014, 4.983, 15.365], [6.728, 7.42, 12.0], [6.548, 2.042, 16.289], [2.102, 6.563, 10.595], [2.267, 3.122, 13.328], [6.69, 0.485, 13.039], [0.092, 3.175, 11.835], [2.035, 7.345, 14.912], [0.373, 1.407, 15.899], [1.274, 2.378, 17.063], [1.766, 5.07, 15.902], [5.156, 9.356, 14.546], [5.943, 3.687, 16.509], [1.048, 8.336, 18.833], [5.663, 5.257, 15.131], [2.245, 9.836, 14.21], [3.23, 4.25, 18.688], [8.907, 4.932, 12.907], [5.418, 3.771, 13.792], [0.576, 5.527, 14.324]]}, "run_times": ["melt and quench of 2 cells with the learned potential PET-MAD, 64 runs (165 atoms): 2,112 to 6,407 s each on 4 vCPUs (AMD EPYC, Intel Xeon).", "r²SCAN relaxation, 128 runs (165 atoms): 99 to 1,020 s each on 16 vCPUs (AMD EPYC, Intel Xeon).", "HSE06 single point, 3 runs (165 atoms): 383 to 416 s each on 16 vCPUs (AMD EPYC)."]}